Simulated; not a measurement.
{"formula": "Au8Ga", "space_group": "I4/mmm", "property": "Mössbauer parameters", "of": {"nucleus": "197Au"}, "method": {"name": "r²SCAN", "program": "dft", "known_error": "Those of linear gold(I) were 11 to 38% too small, and those of square-planar gold(III) up to 1.9 mm/s off, most of all where the measured one is near zero."}, "notes": ["Spin–orbit coupling is left out, which can move the gradients at and beside Au. In our tests it moved some heavy elements' by next to nothing, and Bi's in Bi₂Se₃ by over half."], "structure": {"cell": {"a": 8.718, "c": 4.108}, "sites": [["Au", "8h", 0.3366, 0.3366, 0], ["Au", "8i", 0.3303, 0, 0], ["Ga", "2a", 0, 0, 0]], "relaxed_in": "r²SCAN", "starting_structure": "a guess, made by putting other elements into a known structure and scaling its cell"}, "values": {"sites": {"Au1": {"isomer_shift_mm_per_s": null, "quadrupole_splitting_mm_per_s": -0.76, "Vzz_1e21_V_per_m2": -7.13, "asymmetry": 0.09, "Vzz_axis": "at right angles to c"}, "Au2": {"isomer_shift_mm_per_s": null, "quadrupole_splitting_mm_per_s": 0.59, "Vzz_1e21_V_per_m2": 5.43, "asymmetry": 0.39, "Vzz_axis": "at right angles to c (along its bonds to Au and Ga)"}}}, "ground_state": {"method": "r²SCAN", "program": "dft", "energy_above_hull_meV_per_atom": 36, "magnetic_order": "none"}, "notes_on_the_results": {"notes": ["The parameters are for atoms at rest. Velocities are for the γ ray of 77.3 keV. The splitting has the sign of eQVzz, for the ground level's tabulated quadrupole moment Q of +547 mb (Stone, IAEA, INDC(NDS)-0833, 2021). A site's number counts its element's sites in the structure's order.", "At Au1 the isomer shift comes out as −0.39 mm/s.", "At Au2 the isomer shift comes out as −0.76 mm/s.", "By Löwdin's projections in the DFT code, Au1's d orbitals hold 9.74 electrons, and dxy + dx²−y² − (dxz + dyz)/2 − dz² is −0.02, with z along the axis of Vzz; Au2's d orbitals hold 9.76 electrons, and dxy + dx²−y² − (dxz + dyz)/2 − dz² is +0.02, with z along the axis of Vzz. These counts move charge from anions to cations, so they compare only between sites with like neighbours, and to about 0.03 electron. A positive imbalance makes Vzz more positive, but uneven p orbitals, which aren't counted, often outweigh it.", "The isomer shift is against a source in Pt, from the density at the nucleus by a straight line that is fitted to the measured shifts of 12 sites. It misses those by nearly a fifth of their range, so the shift isn't given as a value."]}, "run_times": {"this_property": ["r²SCAN single point with electric field gradients (9 atoms, 2,560 k-points): 89 s on 4 vCPUs (Intel Xeon).", "r²SCAN single point with electric field gradients on a coarser k-mesh as a check (9 atoms, 1,296 k-points): 48 s on 4 vCPUs (Intel Xeon).", "r²SCAN single point (9 atoms, 648 k-points): 44 s on 4 vCPUs (Intel Xeon).", "Together these used 12 vCPU-minutes."]}}